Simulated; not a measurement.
{"formula": "TaF5", "space_group": "C2/m", "property": "relaxed structure and formation energy", "method": {"name": "r²SCAN+rVV10", "program": "dft", "known_error": "On crystals of molecules or chains in our tests, it missed measured formation enthalpies by 0.07 eV per atom and volumes by 3% on average; but in 131 F-rich crystals, r²SCAN+rVV10, mostly without a U, made every volume smaller than the measured one, by 6% on average. Its competing phases and elements may have used any of our builds. Put on one zero, their energies agreed within 0.13 meV per atom in nine of ten, but about one magnetic run in fifty ended in another state."}, "notes": ["A learned potential took the relaxation's first steps, and DFT finished it. No distortion of lower symmetry was looked for, except any that an order of spins or orbitals brings, so the crystal may be unstable against one.", "The values with spin–orbit coupling rest on a further run, with no atom moved. All the others leave it out.", "The hull is built from a list of measured and predicted phases of these elements, in the same method. Most of those were relaxed by a learned potential and then loosely by DFT, which in a few left the potential's cell as it was.", "In our tests the cohesive energies of 22 transition metals missed by 0.4 eV per atom on average, and a compound carries its elements' errors in proportion.", "The cohesive energy is relative to free atoms, and not to free molecules.", "A label such as Ta1 counts that element's sites, in the structure's order.", "The formation energy is relative to bcc Ta and F₂ molecules.", "Another structure of this formula may hold other molecules, as an isomer does, and then isn't a form of the same compound.", "In a crystal of molecules, the gap in r²SCAN+rVV10 was typically 35 to 45% narrower than by G₀W₀ in our tests."], "structure": {"cell": {"a": 9.354, "b": 14.147, "c": 4.857, "beta": 98.85}, "sites": [["Ta", "4g", 0, 0.2057, 0], ["Ta", "4i", 0.2628, 0, 0.7391], ["F", "4i", 0.1266, 0, 0.4163], ["F", "4i", 0.3505, 0, 0.1134], ["F", "8j", 0.1142, 0.1875, 0.3463], ["F", "8j", 0.1232, 0.0962, 0.8794], ["F", "8j", 0.1221, 0.2913, 0.8731], ["F", "8j", 0.1278, 0.4018, 0.359]], "relaxed_in": "r²SCAN+rVV10", "before_relaxation": {"source": "a measured one from the Crystallography Open Database", "space_group": "C2/m", "cell": {"a": 9.546, "b": 14.368, "c": 5.017, "beta": 97.09}, "sites": [["Ta", "4g", 0, 0.2024, 0], ["Ta", "4i", 0.2589, 0, 0.7436], ["F", "4i", 0.1299, 0, 0.436], ["F", "4i", 0.3372, 0, 0.106], ["F", "8j", 0.1098, 0.1844, 0.328], ["F", "8j", 0.121, 0.0945, 0.8761], ["F", "8j", 0.1209, 0.2864, 0.872], ["F", "8j", 0.1364, 0.4045, 0.352]]}}, "values": {"formation_energy_eV_per_atom": -3.488, "energy_above_hull_meV_per_atom": 0, "cohesive_energy_eV_per_atom": 5.62, "band_gap_eV": 6.32, "gap_is_direct": true, "least_direct_gap_eV": 6.32, "density_g_per_cm3": 5.77, "volume_Å3_per_atom": 13.23, "magnetic_order": "none", "formation_energy_with_spin_orbit_eV_per_atom": -3.485, "band_gap_with_spin_orbit_eV": 6.28, "least_direct_gap_with_spin_orbit_eV": 6.28, "dimensions_of_bonding": 0, "is_polar": false, "nearest_neighbours_Å": {"Ta–F": 1.83}, "neighbours": {"Ta1 and Ta2": "6 F at 1.83 to 2.07 Å [TaF₆ octahedron, uneven bonds, angles 82 to 99°]", "F1, F2, F3, F5 and F6": "1 Ta at 1.83 to 1.88 Å", "F4": "2 Ta at 2.07 Å (173° apart)"}, "lowest_mixture_of_other_formulas": [{"formula": "TaF4", "space_group": "P2_1/c", "share_of_atoms": 0.833, "formation_energy_eV_per_atom": -3.222, "structure_is_by_analogy": true}, {"formula": "F2", "space_group": "Cmce", "share_of_atoms": 0.167, "formation_energy_eV_per_atom": -0.092, "structure_is_from": "the Materials Project"}], "energy_above_that_mixture_meV_per_atom": -788}, "measured": ["Measured at an unlisted temperature: a = 9.546 Å, b = 14.368 Å, c = 5.017 Å and β = 97.09° (Zeitschrift für anorganische und allgemeine Chemie 632, 325, 2006; COD 1528377). The relaxed volume is 7.0% smaller. In the measured cell, the relaxed fractional coordinates put every atom within 0.13 Å of its measured place.", "The measured enthalpy of formation is −3.288 eV per atom, at 298 K, taken here to be of the form with space group C2/m (quoted by Kim et al., 1982).", "A measured enthalpy of formation is usually for about 298 K, and from the elements in their standard states. It includes zero-point motion and the heat that the compound and its elements take up from 0 K, which a calculated formation energy leaves out.", "Measured: density 5.19 g/cm³ (monoclinic, calculated from X-ray cell).", "Measured: density 5.2 g/cm³.", "Measured: density 5.19 g/cm³ (monoclinic, single crystal).", "Measured: formation enthalpy -1903 kJ/mol (at 298 K).", "Measured: formation enthalpy -1902 kJ/mol (298 K).", "Measured: formation enthalpy -1904 kJ/mol (298 K, fluorine bomb calorimetry).", "Measured: volume 14.23 Å³/atom (diffraction)."], "notes_on_the_results": {"notes": ["Its volume ends 7% smaller than in the measured structure from which it began. The calculation leaves out thermal and zero-point expansion.", "Through its 6 F, each Ta shares corners with 2 Ta (Ta–F–Ta 173°).", "The strongest bonds, judged by their lengths, form separate Ta₄F₂₀ groups, and the shortest contact between those is F–F at 2.62 Å.", "Another structure of this formula, one built by analogy with a form of VF₅, in space group P2_12_12_1, lies 13 meV per atom above the crystal.", "No moments survive from a start with parallel spins.", "The band gap is direct, at the zone-boundary point k = (0, 1, 0). The valence bands are as high at a point near k = (0.07, 0.47, 0.16), to within 0.01 eV. Here k is in the reciprocal axes of the conventional cell."]}, "run_times": {"relaxation_and_ground_state": ["r²SCAN+rVV10 single point (24 atoms, 36 k-points, spin-polarised): 9 s on 16 vCPUs (AMD EPYC).", "r²SCAN+rVV10 single point (24 atoms, 24 k-points): 10 s on 4 vCPUs (AMD EPYC).", "r²SCAN+rVV10 relaxation, 2 runs (24 atoms): 13 s (128 k-points, 2 steps) and 18 s (36 k-points, 9 steps) on 16 vCPUs (AMD EPYC).", "r²SCAN+rVV10 single point with band energies, 3 runs (24 atoms, 36 k-points): from 9 s (bands at 44 k-points) to 13 s (bands at 91 k-points) on 16 vCPUs (AMD EPYC), summing to 34 s.", "r²SCAN+rVV10+SOC single point with band energies (24 atoms, 24 k-points, bands at 13 k-points): 15 s on 16 vCPUs (AMD EPYC).", "Together these used 24 vCPU-minutes."]}}